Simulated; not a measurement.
{"formula": "ZrNbCu2Ge4", "space_group": "P4mm", "property": "Bader charges", "method": {"name": "r²SCAN, with Bader's analysis of the density", "program": "our DFT code", "known_error": "In our tests on over 100 crystals, our DFT code's and VASP's mean charges of an element differed by 0.01 e in the median, and by about 0.3 e at most, in perchlorates, where our DFT code's match a calculation with all the electrons."}, "notes": ["Sites are numbered by element in the order of the structure's list, and are given only where an element's atoms differ by 0.05 e or more.", "A Bader charge is not an oxidation state: in a salt it's usually smaller, and in an alloy it also counts how the atoms share the space.", "Our own script averages the atoms' charges, and gives any maximum of the density on a bond between two like atoms of a non-metal or metalloid to those atoms.", "Electrons between the atoms, as in an electride, count as an atom's unless the density has a maximum there."], "values": {"mean_charges_e": {"Zr": 1.5, "Nb": 1.09, "Cu": -0.12, "Ge": -0.59}, "charges_of_unlike_sites_e": {"Ge1": -0.59, "Ge2": -0.8, "Ge3": -0.48}, "mean_basin_volumes_Å3": {"Zr": 14.1, "Nb": 14.8, "Cu": 12.5, "Ge": 18.1}}, "structure": {"cell": {"a": 3.719, "c": 9.132}, "sites": [["Zr", "1a", 0, 0, 0], ["Nb", "1b", 0.5, 0.5, 0.4649], ["Cu", "2c", 0.5, 0, 0.7289], ["Ge", "1a", 0, 0, 0.553], ["Ge", "1b", 0.5, 0.5, 0.9053], ["Ge", "2c", 0.5, 0, 0.2398]], "relaxed_in": "r²SCAN", "starting_structure": "a calculated one from the Open Quantum Materials Database"}, "ground_state": {"method": "r²SCAN", "program": "our DFT code", "energy_above_hull_meV_per_atom": 0, "magnetic_order": "none"}, "run_times": {"this_property": ["Our DFT code, r²SCAN single point with Bader charges (8 atoms, 726 k-points): 46 s on 4 vCPUs (AMD EPYC)."]}}